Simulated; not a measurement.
{"formula": "Co4SnSb12", "space_group": "Im-3", "property": "phonon spectrum", "method": {"name": "harmonic phonons by finite displacements in r²SCAN", "program": "Our DFT code for the forces and phonopy 4.13 for the interpolation, with our own scripts for the force constants and sums", "known_error": "In our tests of r²SCAN, 11 of 136 crystals with a measured structure had an imaginary mode, and in 7 crystals whose lowest mode was at 20i to 73i cm⁻¹, VASP's lay within 9 cm⁻¹ of it."}, "notes": ["The force constants are from frozen waves at 3 distinct wavevectors, on a superlattice that is at least 15 Å across.", "The electrons are smeared by 0.15 eV, which weakens any anomaly that comes from the Fermi surface.", "The zone's boundary is listed only where a wave doubles the cell.", "In a metal an imaginary mode can depend on the functional: in our test on a compound without moments, one of about 70i cm⁻¹ in r²SCAN was a real 75 in PBEsol.", "The k-points can move a metal's low modes far: in our tests a denser mesh raised one by half in one metal, and made a large imaginary one real in another.", "The dispersion's lines are in the reciprocal axes of the conventional cell, and run from Γ up to the wave that doubles the primitive cell. A point with * is interpolated, which is least sure for the lowest branches, and can make a real mode imaginary.", "A negative frequency is an imaginary one.", "The values leave out spin–orbit coupling.", "The remaining notes are on the crystal's structure and ground state.", "r²SCAN puts the magnetic metals Cr, Fe and Co too low in energy beside many of their compounds, so one that has been made can seem unstable, most of all where that element is among its competing phases. r²SCAN puts grey tin, the reference for Sn, about 0.1 eV per atom too far below white tin, the metal (against the real difference in Mehl et al., arXiv:2010.07168). So a metal's formation energy can be about 0.1 eV too high for each Sn atom, as our fit to measured intermetallics also finds, with a wide scatter. That changes its energy above the hull only where elemental Sn is a competing phase."], "caution": "Some of these results are doubtful; see the notes after them.", "structure": {"cell": {"a": 9.137}, "sites": [["Co", "8c", 0.25, 0.25, 0.25], ["Sn", "2a", 0, 0, 0], ["Sb", "24g", 0, 0.1583, 0.3324]], "relaxed_in": "r²SCAN", "starting_structure": "a calculated one from the Materials Project"}, "values": {"has_imaginary_modes": true, "most_imaginary_frequency_cm-1": -36, "most_imaginary_at": "N", "highest_frequency_cm-1": 252, "optical_frequencies_at_gamma_cm-1": [34, 34, 34, 75, 75, 75, 78, 78, 78, 104, 104, 104, 106, 106, 111, 113, 113, 113, 122, 122, 122, 125, 125, 142, 142, 142, 142, 164, 164, 164, 167, 167, 167, 167, 169, 169, 225, 225, 225, 234, 235, 235, 235, 244, 244, 251, 251, 251], "frequencies_at_zone_boundary_cm-1": {"N": [-36, -24, 31, 55, 63, 66, 69, 70, 75, 76, 76, 87, 88, 88, 101, 103, 104, 107, 111, 114, 117, 119, 123, 124, 126, 126, 132, 135, 137, 137, 140, 161, 162, 163, 166, 167, 172, 172, 175, 226, 227, 228, 232, 238, 239, 239, 242, 247, 247, 247, 252], "H": [32, 32, 32, 55, 55, 55, 70, 70, 70, 80, 80, 80, 92, 92, 92, 103, 103, 103, 105, 105, 121, 121, 121, 130, 130, 130, 135, 148, 148, 155, 155, 155, 157, 162, 162, 171, 171, 171, 185, 224, 224, 224, 232, 235, 235, 235, 249, 249, 249, 250, 250]}, "dispersion_cm-1": {"(ζ, 0, 0)": {"ζ = 0": [0, 0, 0, 34, 34, 34, 75, 75, 75, 78, 78, 78, 104, 104, 104, 106, 106, 111, 113, 113, 113, 122, 122, 122, 125, 125, 142, 142, 142, 142, 164, 164, 164, 167, 167, 167, 167, 169, 169, 225, 225, 225, 234, 235, 235, 235, 244, 244, 251, 251, 251], "ζ = 1/2*": [-27, 29, 31, 45, 46, 65, 66, 72, 76, 78, 79, 85, 86, 95, 100, 101, 103, 108, 108, 109, 119, 121, 122, 128, 128, 132, 133, 133, 136, 145, 155, 159, 159, 164, 169, 169, 169, 172, 176, 224, 227, 228, 231, 233, 239, 240, 243, 247, 248, 251, 251], "ζ = 1": [32, 32, 32, 55, 55, 55, 70, 70, 70, 80, 80, 80, 92, 92, 92, 103, 103, 103, 105, 105, 121, 121, 121, 130, 130, 130, 135, 148, 148, 155, 155, 155, 157, 162, 162, 171, 171, 171, 185, 224, 224, 224, 232, 235, 235, 235, 249, 249, 249, 250, 250]}, "(ζ, ζ, 0)": {"ζ = 0": [0, 0, 0, 34, 34, 34, 75, 75, 75, 78, 78, 78, 104, 104, 104, 106, 106, 111, 113, 113, 113, 122, 122, 122, 125, 125, 142, 142, 142, 142, 164, 164, 164, 167, 167, 167, 167, 169, 169, 225, 225, 225, 234, 235, 235, 235, 244, 244, 251, 251, 251], "ζ = 1/4*": [15, 19, 27, 39, 41, 56, 69, 69, 72, 73, 80, 80, 96, 98, 101, 101, 104, 110, 112, 113, 120, 121, 122, 125, 129, 129, 134, 136, 138, 142, 150, 160, 164, 166, 167, 167, 169, 171, 173, 226, 226, 227, 233, 236, 236, 239, 242, 245, 249, 250, 252], "ζ = 1/2": [-36, -24, 31, 55, 63, 66, 69, 70, 75, 76, 76, 87, 88, 88, 101, 103, 104, 107, 111, 114, 117, 119, 123, 124, 126, 126, 132, 135, 137, 137, 140, 161, 162, 163, 166, 167, 172, 172, 175, 226, 227, 228, 232, 238, 239, 239, 242, 247, 247, 247, 252]}, "(ζ, ζ, ζ)": {"ζ = 0": [0, 0, 0, 34, 34, 34, 75, 75, 75, 78, 78, 78, 104, 104, 104, 106, 106, 111, 113, 113, 113, 122, 122, 122, 125, 125, 142, 142, 142, 142, 164, 164, 164, 167, 167, 167, 167, 169, 169, 225, 225, 225, 234, 235, 235, 235, 244, 244, 251, 251, 251], "ζ = 1/2*": [-34, -34, -34, 65, 65, 71, 71, 71, 76, 76, 76, 88, 88, 88, 101, 103, 103, 103, 118, 118, 118, 120, 120, 120, 123, 123, 127, 136, 136, 136, 144, 144, 144, 171, 171, 171, 171, 171, 171, 227, 227, 227, 235, 242, 242, 242, 242, 242, 247, 247, 247], "ζ = 1": [32, 32, 32, 55, 55, 55, 70, 70, 70, 80, 80, 80, 92, 92, 92, 103, 103, 103, 105, 105, 121, 121, 121, 130, 130, 130, 135, 148, 148, 155, 155, 155, 157, 162, 162, 171, 171, 171, 185, 224, 224, 224, 232, 235, 235, 235, 249, 249, 249, 250, 250]}}, "density_of_states": {"bin_width_cm-1": 20, "percent_of_modes": [1, 3, 3, 12, 8, 13, 15, 6, 13, 0, 0, 13, 11], "percent_imaginary": 2.6}, "mean_frequency_cm-1": null, "zero_point_energy_meV_per_atom": null, "vibrational_entropy_J_per_K_mol_atoms": null, "isochoric_heat_capacity_J_per_K_mol_atoms": null}, "ground_state": {"method": "r²SCAN", "program": "our DFT code", "energy_above_hull_meV_per_atom": 86, "magnetic_order": "none"}, "notes_on_the_results": {"notes": ["The imaginary modes weren't calculated again with more k-points, although too few can make one where the bands are steep.", "There are imaginary modes at 1 of the 3 wavevectors that were calculated. The lowest calculated mode is 36i cm⁻¹ at N. It has 85% of its kinetic energy on Sn and 14% on Sb, and moves the atoms mostly along the wavevector. Sn moves furthest. So the crystal, as calculated, would distort at 0 K, unless zero-point motion prevents it. Heat can make such a structure stable, which harmonic phonons can't show.", "The sums over the modes don't count as values, since they need every mode to be real. With every imaginary mode, which is 2.6% of all, taken as a real one of the same size, the sums over the zone give a mean frequency of 140 cm⁻¹, a zero-point energy of 26.0 meV per atom, and at 298 K an entropy of 39.0 and a heat capacity of 23.8 J/(K·mol of atoms). The lowest gap in the spectrum runs from 185 to 224 cm⁻¹."]}, "run_times": {"this_property": ["Our DFT code, r²SCAN single point (17 atoms, 256 k-points): 37 s on 4 vCPUs (AMD EPYC).", "Our DFT code, r²SCAN single point, 24 runs: from 50 s (17 atoms, 256 k-points) to 4.5 min (34 atoms, 128 k-points) on 16 vCPUs (AMD EPYC), summing to 63 min.", "phonopy, phonon spectrum and thermal properties from given force constants (17 atoms): 2 s on 4 vCPUs (AMD EPYC).", "phonopy, phonon density of states from given force constants (17 atoms): 2 s on 4 vCPUs (AMD EPYC).", "phonopy, phonon dispersion from given force constants (17 atoms): 2 s on 4 vCPUs (AMD EPYC).", "Together these used 17 vCPU-hours."]}}